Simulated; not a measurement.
{"formula": "Rb2Bi2(SeO3)3F2", "space_group": "Cm", "property": "point defect", "of": {"defect": "interstitial O"}, "method": {"name": "HSE06 supercell at one k-point, with the atoms held where r²SCAN left them after a search in PBEsol, and corrected for its size", "program": "VASP 6.6.1, with our DFT code for the band gap and the permittivities, and pydefect 0.10.1 for the correction", "known_error": "This sort of defect wasn't checked systematically, but donors' levels deeper than 0.1 eV were 0.3 eV from measured ones on average, and anion vacancies' 0.5 eV; it binds localised holes less deeply than our study in r²SCAN, by up to 2 eV in the widest gaps."}, "notes": ["Charges from +2 to −2 were calculated, in a supercell of 54 atoms whose images lie 9.8 Å apart. There, at one mean-value k-point, away from Γ, VASP relaxed 23 defect structures with PBEsol, and then, with r²SCAN, the best at each charge that the defect held. A relaxation stops, often at its first step in the second functional, once it is predicted to gain under 4 meV more in the first or 8 meV in the second, and that gain is counted. One that runs out of steps may have up to 50 meV left. The size correction (after Kumagai and Oba) uses a static permittivity of 11 to 39 by axis.", "Each charge's spin was chosen at a k-point that splits degenerate levels, and in PBEsol unless another came close there, so a higher one may be the true one. Only its likeliest places were calculated, so a lower one may have been missed. Only the nearest neighbours are listed, so longer bonds may be left out.", "The remaining notes are on the crystal's structure and ground state.", "With spin–orbit coupling a gap in r²SCAN is usually too narrow, so it needn't be nearer the real one than the gap without."], "caution": "Some of these results are doubtful; see the notes after them.", "structure": {"cell": {"a": 13.189, "b": 5.971, "c": 7.719, "beta": 92.91}, "sites": [["Rb", "2a", 0, 0, 0], ["Rb", "2a", 0.4246, 0, 0.3419], ["Bi", "2a", 0.1151, 0, 0.5226], ["Bi", "2a", 0.7115, 0, 0.1821], ["Se", "2a", 0.3088, 0, 0.8973], ["Se", "2a", 0.6117, 0, 0.7498], ["Se", "2a", 0.8432, 0, 0.5623], ["O", "2a", 0.1878, 0, 0.8135], ["O", "2a", 0.5843, 0, 0.9635], ["O", "2a", 0.9415, 0, 0.4246], ["O", "4b", 0.0378, 0.2849, 0.6683], ["O", "4b", 0.2723, 0.2842, 0.4775], ["O", "4b", 0.3092, 0.2237, 0.0357], ["F", "4b", 0.0973, 0.2522, 0.2669]], "relaxed_in": "r²SCAN", "starting_structure": "a measured one from the Crystallography Open Database"}, "values": {"host_band_gap_eV": 4.53, "stable_charges": [1, 0, -2], "transition_levels": [{"charges": "+1/0", "above_valence_band_eV": 0.89, "below_conduction_band_eV": 3.64}, {"charges": "0/-2", "above_valence_band_eV": 1.67, "below_conduction_band_eV": 2.86}]}, "ground_state": {"method": "r²SCAN", "program": "our DFT code", "energy_above_hull_meV_per_atom": 0, "magnetic_order": "none"}, "notes_on_the_results": {"notes": ["VASP then ran HSE06 on four of the defect's structures and on the perfect cell, with the atoms held. Those are the states that were stable in r²SCAN or might become so, and the hybrid hasn't tested any other charge. The valence-band top is the perfect cell's highest level, moved by r²SCAN's step from its k-point to the true top, and the gap of 4.5 eV is HSE06's by our DFT code. These values leave out spin–orbit coupling, which narrows the ground state's gap by 0.69 eV.", "As the Fermi level rises through the gap, the defect's charge goes from +1 to 0, then −2. (+1/0) lies 0.89 eV above the valence-band top and 3.64 eV below the conduction-band bottom. (0/−2) lies 1.67 eV above the valence-band top and 2.86 eV below the conduction-band bottom. It takes more than one electron at once (negative U), and there the charge −1 lies 0.56 eV higher.", "Counting from the valence-band top, the study from r²SCAN's energies, in the same gap, has (+1/0) at 0.84 eV; (0/−1) at 1.44 eV; (−1/−2) at 1.55 eV. That study's energy at a charge of −1 isn't plain r²SCAN's, whose self-interaction tends to spread a carrier. The trapped hole's energy is taken from its orbital, as calculated in the same structure without that carrier.", "At a charge of −2, it has 3 Bi at 2.18 to 2.58 Å, 2 F at 2.53 Å and 1 Rb at 3.04 Å, and 2 Bi atoms have moved 0.8 Å towards it. At a charge of 0, it has 1 O at 1.45 Å, and one O atom has moved 0.9 Å away from it. At a charge of +1, with one unpaired electron and 96% of the atoms' spin on two O, it has 1 O at 1.32 Å, and 2 O atoms have moved 0.8 to 1.0 Å off their sites.", "With self-interaction taken out, the study in r²SCAN traps a hole 1.55 eV from the valence-band top, at a charge of −1. Methods can differ by half an eV or more on such a carrier, even on one structure.", "In the study in r²SCAN, the last hole at a charge of +1 is bound hardly more deeply, if at all, than one that traps itself in the perfect crystal, which gains 0.72 eV with its self-interaction avoided. So it may belong or pass to the host, and that charge may not be stable. In such a compound of Bi, HSE06's gap may be too wide as well as too narrow, and the levels' depths err with it.", "The remaining notes are on the crystal's structure and ground state.", "Without spin–orbit coupling, a wide gap in r²SCAN of an oxide of Bi is typically within about 10% of the measured edge of absorption."]}, "run_times": {"this_property": ["Our DFT code, r²SCAN single point (18 atoms, 36 k-points): 13 s on 4 vCPUs (AMD EPYC).", "Our DFT code, HSE06 single point with band energies (18 atoms, 30 k-points, bands at 3 k-points): 82 s on 16 vCPUs (AMD EPYC).", "Our DFT code, r²SCAN single point with band energies (18 atoms, 75 k-points, bands at 4 k-points): 53 s on 4 vCPUs (Intel Xeon).", "Our DFT code, r²SCAN DFPT Γ-point phonons, permittivity and Born charges with their ground state (18 atoms, 36 k-points, further k-points of its own for the field's response): 70 s on 16 vCPUs (AMD EPYC).", "pydefect, finite-size charge corrections, 29 runs: 2 to 5 s each on 4 vCPUs, summing to 78 s.", "Its runs, timed or not, include those on the perfect crystal, and the semilocal search for the defect's structures."]}}